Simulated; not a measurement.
{"formula": "Ti6NS2", "space_group": "C2/m", "property": "orbital make-up of the electronic states", "method": {"name": "r²SCAN, with Löwdin's projections of the states", "program": "our DFT code", "known_error": "In our tests on 61 crystals, our DFT code and VASP agreed within 0.05 eV on a centre and 1 point on a share nine times in ten, but another choice of orbitals often changes a share by 10 to 60% of itself, and typically moves a centre by 0.1 eV, or by 0.3 for an early metal's d and 0.7 for a metal's p."}, "notes": ["Our DFT code projects the states on free atoms' orbitals, made orthogonal by Löwdin's method, and our own script averages over energy, so counts and shares are approximate.", "A shell's centre is the mean energy of the middle 80% of its filled states, over all its element's atoms, and its marks are the means around their 10% and 90% points. Its count includes its share of the bonds, so a formally empty shell has one too.", "What a shell has below the lowest energy that is counted, as in the 2s bands of N, O and F, is left out, so its count can be short.", "Energies are from the Fermi level, and states are counted down to −12 eV. A shell may have gaps between its marks, so its centre is a mean and needn't be a level. Weight in a distant band can pull a mark far out, and the centre too.", "Densities of states are of both spins, and are converged to about 5%, except beside narrow peaks and in dips. Those at the Fermi level are averaged over about 0.1 eV, so beside a steep edge they take in its tail.", "The rest of the states lies in shells that aren't named, such as most elements' outer s, or in no orbital, as between the atoms. Most metals' empty p shells aren't projected on, so their neighbours' counts and shares take in part of that weight."], "structure": {"cell": {"a": 10.08, "b": 3.201, "c": 7.571, "beta": 91.4}, "sites": [["Ti", "4i", 0.0531, 0, 0.7379], ["Ti", "4i", 0.3553, 0, 0.5622], ["Ti", "4i", 0.366, 0, 0.9504], ["N", "2a", 0, 0, 0], ["S", "4i", 0.2577, 0, 0.248]], "relaxed_in": "r²SCAN", "starting_structure": "a calculated one from the Alexandria database"}, "values": {"filled_shells": {"Ti 3d": {"electrons_per_atom": 2.9, "centre_eV": -1.82, "lower_mark_eV": -5.9, "upper_mark_eV": -0.3}, "N 2p": {"electrons_per_atom": 4.2, "centre_eV": -5.3, "lower_mark_eV": -6.7, "upper_mark_eV": -4.3}, "S 3p": {"electrons_per_atom": 4.5, "centre_eV": -6.29, "lower_mark_eV": -7.5, "upper_mark_eV": -4.4}}, "states_at_the_fermi_level_per_eV_per_atom": 0.63, "mean_states_per_eV_per_atom_in_ranges_from_the_fermi_level": {"−1.5 to 0 eV": 0.81, "−0.3 to 0 eV": 0.67, "0 to 0.3 eV": 0.47, "0 to 1.5 eV": 0.75}, "shares_at_the_fermi_level_percent": {"Ti 3d": 89, "S 3p": 2, "N 2p": 1, "the rest": 8}, "states_at_the_fermi_level_per_eV_per_atom_of_its_element": {"Ti 3d": 0.84, "N 2p": 0.039, "S 3p": 0.063}}, "ground_state": {"method": "r²SCAN", "program": "our DFT code", "energy_above_hull_meV_per_atom": 37, "magnetic_order": "none"}, "notes_on_the_results": {"notes": ["Within 1.5 eV of the Fermi level the density of states, per eV and atom and averaged over about 0.1 eV, is highest (1.14) at +1.40 eV. Within 1.5 eV of the Fermi level it is lowest (0.42) at +0.20 eV."]}, "run_times": {"this_property": ["Our DFT code, r²SCAN single point with density of states (9 atoms, 720 k-points, 3,969-point k-mesh for the density of states): 44 s on 16 vCPUs (AMD EPYC)."]}}